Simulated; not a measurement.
{"formula": "Yb(SeO3)F", "space_group": "P-1", "property": "relaxed structure and formation energy", "method": {"name": "r²SCAN", "program": "our DFT code", "known_error": "On oxides and halides in our tests, it missed measured formation enthalpies by 0.07 eV per atom and volumes by 1% on average. Its competing phases and elements may have used any of our builds. Put on one zero, their energies agreed within 0.13 meV per atom in nine of ten, but about one magnetic run in fifty ended in another state."}, "notes": ["The values with spin–orbit coupling rest on a further run, with no atom moved and the spins started along c. All the others leave it out. In our tests on six compounds, our DFT code and VASP differed by 0.01 eV per atom on average in the coupling's effect on the formation energy.", "The hull is built from a list of measured and predicted phases of these elements, in the same method. Most of those were relaxed by a learned potential and then loosely by DFT, which in a few left the potential's cell as it was.", "A label such as O1 counts that element's sites, in the structure's order.", "The formation energy is relative to fcc Yb, trigonal Se, O₂ molecules and F₂ molecules.", "r²SCAN binds trivalent Yb too weakly, by about 0.6 eV for each Yb atom beyond its usual error, and divalent YbCl₂ by 0.4, in our tests against measurement. It also puts Yb's filled 4f levels too high, which narrows the gap of a compound of divalent Yb or closes it.", "Beside the open 4f shell of trivalent Ce, Eu or Yb, the gap in r²SCAN usually opens at the 4f levels, and was 4 to 8 times too narrow in our tests on five oxides.", "r²SCAN can choose the wrong magnetic order, or give one to a crystal that really has none."], "caution": "Some of these results are doubtful; see the notes after them.", "values": {"formation_energy_eV_per_atom": -2.369, "energy_above_hull_meV_per_atom": 0, "cohesive_energy_eV_per_atom": 4.69, "band_gap_eV": 0.7, "gap_is_direct": false, "least_direct_gap_eV": 0.75, "density_g_per_cm3": 5.67, "volume_Å3_per_atom": 15.56, "magnetic_order": "antiferromagnetic", "kind_of_order_is_decided_in_this_method": false, "net_moment_μB_per_formula_unit": 0.0, "formation_energy_with_spin_orbit_eV_per_atom": -2.387, "band_gap_with_spin_orbit_eV": 0.71, "dimensions_of_bonding": 3, "is_polar": false, "nearest_neighbours_Å": {"Se–O": 1.67, "Yb–F": 2.15}, "neighbours": {"Yb": "2 F at 2.15 and 2.16 Å and 5 O at 2.24 to 2.38 Å", "Se": "3 O (1 at 1.67, 1 at 1.72 and 1 at 1.73 Å) [SeO₃ trigonal pyramid]", "O1": "1 Se at 1.73 Å and 2 Yb at 2.29 and 2.34 Å", "O2": "1 Se at 1.67 Å and 1 Yb at 2.24 Å", "O3": "1 Se at 1.72 Å and 2 Yb at 2.24 and 2.38 Å", "F": "2 Yb at 2.15 and 2.16 Å (168° apart)"}, "shortest_distances_of_other_pairs_Å": {"Yb–Yb": 3.83}, "lowest_mixture_of_other_formulas": [{"formula": "Yb2(SeO3)3", "space_group": "P-1", "share_of_atoms": 0.778, "formation_energy_eV_per_atom": -1.858, "structure_is_by_analogy": true}, {"formula": "YbF3", "space_group": "Pnma", "share_of_atoms": 0.222, "formation_energy_eV_per_atom": -4.123, "structure_is_from": "the Materials Project"}], "energy_above_that_mixture_meV_per_atom": -8}, "structure": {"cell": {"a": 4.289, "b": 6.454, "c": 6.833, "alpha": 92.85, "beta": 95.56, "gamma": 96.31}, "sites": [["Yb", "2i", 0.0383, 0.1354, 0.2581], ["Se", "2i", 0.1811, 0.3562, 0.7829], ["O", "2i", 0.0112, 0.8176, 0.0723], ["O", "2i", 0.0908, 0.4848, 0.2768], ["O", "2i", 0.1333, 0.1735, 0.5871], ["F", "2i", 0.4611, 0.8384, 0.7622]], "relaxed_in": "r²SCAN", "before_relaxation": {"source": "a guess, made by putting other elements into another crystal's structure, and relaxing or resizing it with learned potentials", "space_group": "P2_1/m", "cell": {"a": 4.304, "b": 6.925, "c": 6.528, "beta": 95.27}, "sites": [["Yb", "2e", 0.0413, 0.25, 0.1301], ["Se", "2e", 0.8188, 0.25, 0.6486], ["O", "2e", 0.0799, 0.25, 0.4737], ["O", "4f", 0.0466, 0.5725, 0.18], ["F", "2e", 0.5401, 0.25, 0.1355]]}}, "notes_on_the_results": {"notes": ["DFT reaches this structure both by itself and after a learned potential has taken the relaxation's first steps. No distortion of lower symmetry was looked for, except any that an order of spins or orbitals brings, so the crystal may be unstable against one.", "The crystal's relaxation began in space group P2_1/m with 12 atoms in the primitive cell, and didn't keep that symmetry.", "Through its 5 O and 2 F, Yb shares edges with 2 Yb and 1 Se, and corners with 2 Yb and 3 Se. Through its 3 O, Se shares an edge with 1 Yb, and corners with 3 Yb.", "Another structure of this formula, one from the Materials Project in space group P2_1/c, lies 2 meV per atom above the crystal, which counts as a tie, and its volume is about 16% smaller.", "The magnetic order is undecided, since the lowest states are too close to rank with confidence.", "The gap depends on the order: in r²SCAN and on the same k-points, another state, with a net moment of 1.0 μB per formula unit, has a gap that is 0.06 eV narrower.", "The band gap is indirect, from the zone-boundary point k = (0.5, 0, −0.5) to the zone-boundary point k = (−0.5, 0.5, 0.5). The least direct gap lies at a point near k = (−0.5, 0.11, 0.38). Here k is in the reciprocal axes of the conventional cell."]}, "run_times": {"relaxation_and_ground_state": ["The learned potential PET-MAD, first guess at the structure, which DFT may not use (12 atoms): 16 s on 4 vCPUs (AMD EPYC).", "Our DFT code, r²SCAN single point, 15 runs (12 atoms): from 18 s (60 k-points, light settings) to 51 s (108 k-points, spin-polarised, light settings) on 4 vCPUs (Intel Xeon), summing to 9.0 min.", "Our DFT code, r²SCAN single point, 27 runs (spin-polarised): from 10 s (24 atoms, 36 k-points, light settings) to 1.8 min (24 atoms, 112 k-points) on 16 vCPUs, summing to 13 min.", "Our DFT code, r²SCAN relaxation, 7 runs (spin-polarised): from 7 s (12 atoms, 48 k-points, 4 steps) to 2.2 min (24 atoms, 56 k-points, 9 steps) on 16 vCPUs, summing to 4.7 min.", "Our DFT code, r²SCAN single point with band energies, 4 runs (12 atoms, spin-polarised): from 15 s (72 k-points, bands at 16 k-points) to 74 s (216 k-points, bands at 348 k-points) on 16 vCPUs (Intel Xeon), summing to 3.1 min.", "Our DFT code, r²SCAN+SOC single point with band energies (12 atoms, 72 k-points, bands at 16 k-points): 73 s on 16 vCPUs (Intel Xeon).", "Together these used 6.6 vCPU-hours."]}}